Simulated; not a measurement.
{"property": "capture of carriers at a defect's level", "host": "Hf₀.₅Zr₀.₅O₂ in hafnia's polar orthorhombic form, with Hf and Zr in alternate (001) planes", "formula": "HfZrO4", "space_group": "Pc", "defect": "N on a site of O next to Sc on a site of Hf", "symbol": "N_O–Sc_Hf", "level": "(+1/0)", "lies_on": "site 2 of O's 4 kinds (2 Hf and 1 Zr at a mean 2.11 Å in the crystal)", "method": "Every value is calculated by DFT, and not measured, in our plane-wave PAW DFT code. Each is under its method's name: the screened hybrid HSE06; DD-r²SCAN, which is r²SCAN with a share of 1/ε∞ = 0.205 of unscreened exact exchange; the middle-range hybrid HISS; or plain r²SCAN, whose gap is too narrow. The cell has 144 sites, on r²SCAN's lattice, with one mean-value k-point and smooth cutoffs centred on 510 eV (HSE06 and HISS) and 540 eV (DD-r²SCAN and r²SCAN). Each charge's start came from a search of many sites, shapes and spins in r²SCAN and HSE06, on an earlier build. HSE06 relaxed those starts. To find two states that a downhill path joins, one charge's structure is then given the other charge and relaxed. Each method relaxed both states at those spins, and followed each along the line through the minima, with closed shells kept unpolarised. Lower electronic states were searched for at both minima's structures, and not at the other points. The points take a looser SCF tolerance than the default, which moved a test's energy by under 0.2 meV. Where the carrier leaves its orbital on the defect, the difference of the two curves is extended as a straight line. Levels have Kumagai and Oba's correction (Phys. Rev. B 89, 195205), and count from that method's own band edges. The ions beyond the cell are added, as a second vibration that a point charge displaces, to the relaxation energies, Huang–Rhys factors, light, barriers and cross-sections. Cross-sections follow Alkauskas, Yan and Van de Walle (Phys. Rev. B 90, 075202), on each method's anharmonic curves. All take HSE06's electron–phonon coupling with the bands within 26 meV of the edge, uncorrected for the cell's charge, and a point charge's Sommerfeld factor at HSE06's harmonic mean mass. That analysis is by our own code. There is no spin–orbit coupling, dispersion term, vibrational entropy or narrowing of the gap by vibrations.", "lab_check": {"result": "This kind missed most of the marks that were set before it was compared with measurements. Only its levels passed. The figures are HSE06's, mostly for Si, Ge and GaN, and no gate oxide or silicon nitride was checked.", "levels": "Passed in HSE06 and DD-r²SCAN, and missed in the other two. 55 of 57 were found, and missed by 0.13 eV on average (10% of the gap), and by up to 0.67. DD-r²SCAN's missed by 0.13, HISS's by 0.18 and r²SCAN's by 0.28. Differences within a host missed by 0.14 eV, which is 90% of their mean size, though those over 0.2 eV had the right sign in 93% of pairs. The only three in oxides (Ga₂O₃ and ZnO) were all about 0.4 eV too shallow (34 to 71% of their depth). HSE06's gaps of GaN and AlN are 8% too narrow, and the other hybrids' 5 to 16% too wide. Oxides' gaps may be further off.", "relaxation_energies": "Missed. 20 were too large by 0.17 eV on average (53% of the measured mean), as an offset and not a factor, and the other hybrids' were larger still. In GaN about 0.07 eV of that comes from how the measured ones are defined. Changes within a host were good to 28%, and those over 0.1 eV had the right sign in 96% of pairs. Ten phonon energies were 37% too low, largely as they leave out the ions beyond the cell.", "light": "Missed. All 16 energies were too low, by 0.45 eV on average (17%; DD-r²SCAN's missed by 12% and HISS's by 11%) and by up to 1.3 in ZnO, though changes over 0.2 eV within a host all had the right sign. Ten widths in GaN were within 11% on average, but their order was unreliable.", "cross_sections": "Missed badly. 30 of 44 got a value. The 16 that release under three times their relaxation energy were off by a median factor of 10, and by up to 10⁵. The other 14 were off by a median factor of about 6,000, and by up to 10¹⁰ or more, nearly all too low, as were all 7 at attractive centres.", "barriers": "Missed. The cross-sections' own had a value for only 11, which missed by 0.02 eV on average, or as much as their size. Of the 16 classical barriers on the curves, 8 were under 0.1 eV, and the rest were 0.12 to 2.3 eV. So a high barrier or a small cross-section here doesn't show that the real capture is slow."}, "known_error": "A random sample, of 69 levels of 25 defects, was repeated in HSE06 in a cell about twice as large, at one k-point. In gaps over 2 eV the levels moved by 0.3% of the gap on average, the relaxation energies by 1.5% of their mean and the barriers by 5% of theirs. In narrower gaps those were 1.3%, 7% and 27%, the last mostly in a few cases. Cross-sections typically moved under twofold, but at worst by over 10⁵ (in Ge). By the later, fuller set of those repeats, about one in nine distances between the minima, and one in seven Huang–Rhys factors, moved by 10% or more. Searching 26 crossings in all coordinates changed their barriers by about 20% of their mean, and lowered 5 by over 0.1 eV. In a small cell, VASP's HSE06 repeated 172 sums of the two relaxation energies to 0.3% of their mean in the wider gaps, and to 0.5% in the narrower. In one more it ended in another electronic state, and was 55% higher. A barrier that rests on an extended curve is rough. Searching 61 defects again, with three times the random moves, found a lower state at 7 of their 183 stable charges (4%).", "definitions": "Q is the mass-weighted distance along the straight line from the higher charge's minimum (x = 0) to the lower's (x = 1). A charge's relaxation energy is its energy at the other's structure above its own minimum. Its phonon energy is from the cell's curvature along Q about that minimum, and its Huang–Rhys factor counts the phonons in its relaxation. A barrier on the curves is the least classical energy at which the two states meet, with the carrier at its band's edge. Tunnelling or a crossing off the line can make a real activation energy far lower, and a repulsive centre's field adds to it. Marcus's is (released − λ)²/4λ, for the mean relaxation energy λ, where the two are within twofold. A capture is inverted if it releases more than the final charge's relaxation energy. Light's energies are vertical ones, between the level and that band's edge. They're given where they lie in the gap and both charges keep the carrier on the defect, and don't show that it glows. A width is at half height, for a Gaussian. It takes one vibration along the line for all those in the cell, and so is narrower than they would give wherever soft and stiff ones both take part. A cross-section is for direct capture by many phonons alone, into one final structure, and is the coefficient over √(3kT/m), with the density-of-states mass. It leaves out capture through excited or hydrogen-like states, other vibrations, Auger capture and light, so a real one can be far larger. The carrier is taken to be in its band, though many oxides trap holes by themselves. A host's atom between the sites, with an empty site beside it, has sometimes just swung aside by about 1 Å, with its bonds whole. A small v is a vacancy.", "notes_with_values_in_HSE06_unless_they_name_another_method": ["In this host HSE06 traps a hole with no defect, about 0.35 eV from its band's edge. So a defect binds one only by as much as its level is deeper than that.", "Some of these results are doubtful; see the notes after them."], "band_gap_eV": {"HSE06": 5.62, "DD-r²SCAN": 6.33, "HISS": 6.49, "r²SCAN": 4.47}, "level_above_valence_band_eV": {"HSE06": 2.62, "DD-r²SCAN": 3.03, "HISS": 3.29, "r²SCAN": 1.79}, "distance_between_the_minima_u½Å": {"HSE06": 2.59, "DD-r²SCAN": 2.61, "HISS": 2.53, "r²SCAN": 2.69}, "longest_move_of_an_atom_Å": {"HSE06": 0.26, "DD-r²SCAN": 0.27, "HISS": 0.25, "r²SCAN": 0.29}, "part_of_each_relaxation_energy_from_ions_beyond_the_cell_eV": 0.29, "states": [{"charge": 1, "net_spin_μB": 1, "structure_in_HSE06": "One Sc lies 0.34 Å from a 7-fold site of Hf, with 6 O at 1.99 to 2.27 Å and 1 N at 2.08 Å. One N lies 0.97 Å from a 3-fold site of O, with 1 O at 1.38 Å, 1 Sc at 2.08 Å and 1 Zr at 2.21 Å. Those two atoms are 2.08 Å apart.", "relaxation_energy_eV": {"HSE06": 1.29, "DD-r²SCAN": 1.32, "HISS": 1.37, "r²SCAN": 1.2}, "phonon_energy_meV": {"HSE06": 37, "DD-r²SCAN": 38, "HISS": 40, "r²SCAN": 35}, "Huang_Rhys_factor": {"HSE06": 30.0, "DD-r²SCAN": 31.0, "HISS": 31.0, "r²SCAN": 29.0}}, {"charge": 0, "net_spin_μB": 0, "structure_in_HSE06": "One Sc lies on a 7-fold site of Hf, with 1 N at 2.01 Å and 6 O at 2.03 to 2.28 Å. One N lies 0.72 Å from a 3-fold site of O, with 1 O at 1.53 Å, 1 Sc at 2.01 Å, 1 Zr at 2.10 Å and 1 Hf at 2.90 Å. Those two atoms are 2.01 Å apart.", "relaxation_energy_eV": {"HSE06": 1.22, "DD-r²SCAN": 1.25, "HISS": 1.29, "r²SCAN": 1.15}, "phonon_energy_meV": {"HSE06": 33, "DD-r²SCAN": 33, "HISS": 35, "r²SCAN": 30}, "Huang_Rhys_factor": {"HSE06": 32.0, "DD-r²SCAN": 33.0, "HISS": 32.0, "r²SCAN": 32.0}}], "electron_capture": {"reaction": "N_O–Sc_Hf(+1) + e⁻ → N_O–Sc_Hf(0)", "centre": "attractive", "energy_released_eV": {"HSE06": 3.0, "DD-r²SCAN": 3.3, "HISS": 3.21, "r²SCAN": 2.68}, "Marcus's_barrier_eV": {"HSE06": 0.61, "DD-r²SCAN": 0.79, "HISS": 0.66, "r²SCAN": 0.48}, "emitted_light_eV": {"HSE06": 1.78, "DD-r²SCAN": 2.05, "HISS": 1.92, "r²SCAN": 1.53}, "its_width_at_0_K_eV": {"HSE06": 0.55, "DD-r²SCAN": 0.56, "HISS": 0.57, "r²SCAN": 0.53}, "absorbed_light_that_frees_the_carrier_eV": {"HSE06": 4.29, "DD-r²SCAN": 4.63, "HISS": 4.58, "r²SCAN": 3.88}, "doubts_on_the_cross_section": "An attractive centre often captures much faster through its hydrogen-like states.", "direct_multiphonon_cross_section_at_300_K_cm²": {"HSE06": 1.7e-21, "DD-r²SCAN": 2.3e-23, "HISS": 5.1e-22, "r²SCAN": 4.5e-20}, "its_range_among_the_hybrids_in_decades": 1.9, "in_HSE06": {"coupling_eV_per_u½Å": 0.01, "coupling_taken_at": "N_O–Sc_Hf(0)", "Sommerfeld_factor_at_300_K": 9.2, "coefficient_at_300_K_cm³_per_s": 1.5e-14, "cross_section_cm²": {"150 K": 3.2e-22, "450 K": 1.4e-20}, "its_activation_energy_near_300_K_eV": 0.11}}, "hole_capture": {"reaction": "N_O–Sc_Hf(0) + h⁺ → N_O–Sc_Hf(+1)", "centre": "neutral", "energy_released_eV": {"HSE06": 2.62, "DD-r²SCAN": 3.03, "HISS": 3.29, "r²SCAN": 1.79}, "barrier_on_the_curves_eV": {"r²SCAN": 0.08}, "Marcus's_barrier_eV": {"HSE06": 0.37, "DD-r²SCAN": 0.59, "HISS": 0.71, "r²SCAN": 0.08}, "emitted_light_eV": {"HSE06": 1.33, "DD-r²SCAN": 1.7, "HISS": 1.91, "r²SCAN": 0.58}, "its_width_at_0_K_eV": {"HSE06": 0.56, "DD-r²SCAN": 0.57, "HISS": 0.59}, "absorbed_light_that_frees_the_carrier_eV": {"HSE06": 3.84, "DD-r²SCAN": 4.28, "HISS": 4.58, "r²SCAN": 2.94}, "direct_multiphonon_cross_section_at_300_K_cm²": {"HSE06": 3.4e-19, "DD-r²SCAN": 3e-21, "HISS": 3e-22, "r²SCAN": 2.8e-16}, "its_range_among_the_hybrids_in_decades": 3.1, "in_HSE06": {"coupling_eV_per_u½Å": 0.0089, "coupling_taken_at": "N_O–Sc_Hf(+1)", "Sommerfeld_factor_at_300_K": 1.0, "coefficient_at_300_K_cm³_per_s": 2.5e-12, "cross_section_cm²": {"150 K": 6.5e-20, "450 K": 1.6e-18}, "its_activation_energy_near_300_K_eV": 0.09}}, "agreement_between_methods": {"the_level_lies": {"in the gap's lower half": "HSE06, DD-r²SCAN and r²SCAN", "in the gap's upper half": "HISS"}, "the_lower_barrier_on_the_curves_is": {"the hole's": "HSE06, DD-r²SCAN, HISS and r²SCAN"}, "the_electron's_capture_is": {"inverted": "HSE06, DD-r²SCAN, HISS and r²SCAN"}, "the_hole's_capture_is": {"inverted": "HSE06, DD-r²SCAN, HISS and r²SCAN"}, "range_of_λ_among_the_hybrids_as_percent_of_its_mean": 6}, "atoms_in_HSE06": {"orbital_that_takes_the_carrier": "By Löwdin's projections at x = 0.5 and one k-point, which can make like atoms differ, it has 66% on N1 (mostly p) and 10% on O1 (mostly p), and 1% on the half of the atoms that is furthest from the defect.", "bonds_and_near_distances_that_change_most_Å_from_+1_to_0": ["Hf1–N1 3.233 → 2.900", "Zr1–O1 2.944 → 2.757", "O1–N1 1.376 → 1.525", "Zr1–N1 2.208 → 2.102", "O3–Sc1 2.080 → 2.157", "Zr1–O9 2.136 → 2.213"], "columns": "atom | place at x = 0, in Å from the defect's middle | move to x = 1, in Å | moments at x = 0 and 1, in μB | Bader charges likewise", "nearest_atoms": ["Sc1 | -0.04 -0.89 0.54 | -0.02 0.09 -0.07 | 0.02 0.00 | 2.12 2.11", "N1 | 0.04 0.89 -0.54 | -0.23 0.09 0.09 | 0.67 0.00 | -0.51 -0.97", "O1 | 1.38 0.61 -0.41 | -0.07 0.07 -0.03 | 0.15 0.00 | -0.92 -1.01", "O2 | -1.44 -1.70 1.70 | -0.01 0.03 -0.03 | 0.00 0.00 | -1.37 -1.38", "O3 | 1.26 -2.05 1.68 | 0.00 0.02 -0.02 | 0.00 0.00 | -1.38 -1.38", "O4 | 1.10 -1.97 -0.93 | -0.02 0.01 -0.01 | 0.00 0.00 | -1.40 -1.40", "O5 | 0.52 0.34 2.25 | 0.00 -0.02 0.07 | 0.01 0.00 | -1.35 -1.35", "Zr1 | -0.24 2.14 -2.33 | 0.00 -0.06 0.09 | 0.01 0.00 | 2.70 2.68", "O6 | -1.61 -1.63 -0.89 | -0.02 -0.04 -0.02 | 0.01 0.00 | -1.38 -1.38", "O8 | 0.58 0.40 -3.01 | 0.01 0.00 -0.05 | 0.03 0.00 | -1.34 -1.35", "Hf1 | -2.77 2.16 0.44 | 0.08 -0.01 -0.01 | 0.01 0.00 | 2.75 2.75", "O9 | 1.26 3.11 -3.51 | 0.01 0.00 0.02 | 0.00 0.00 | -1.38 -1.39"]}, "curves_in_HSE06": {"columns": "x | Q in u½Å | the cell's energy in eV above its own minimum, of N_O–Sc_Hf(+1) | of N_O–Sc_Hf(0). Brackets mark a point that the curve leaves out, as one charge's electrons are changing their state there or before it, and a dash one that wasn't obtained.", "points": ["-1.43 | -3.71 | 2.606 | 5.778", "-1.06 | -2.76 | 1.409 | 4.173", "-0.71 | -1.85 | 0.612 | 2.838", "-0.36 | -0.93 | 0.151 | 1.760", "0.00 | 0.00 | 0.000 | 0.930", "0.25 | 0.65 | 0.069 | 0.514", "0.50 | 1.30 | 0.267 | 0.224", "0.75 | 1.94 | 0.583 | 0.055", "1.00 | 2.59 | 1.004 | 0.000", "1.40 | 3.62 | 1.860 | 0.132", "1.85 | 4.79 | 3.047 | 0.589", "2.32 | 6.02 | (4.037) | 1.392", "2.82 | 7.32 | – | 2.595"]}, "host_crystal": {"primitive_cell_Å": ["0.0000 5.0511 0.0000", "-0.0077 0.0000 5.0781", "5.2654 0.0000 -0.0080"], "supercell_matrix": [[-2, 1, -1], [1, -2, -1], [-1, -2, 1]], "nearest_image_Å": 12.5, "means_over_directions_in_r²SCAN": {"optical_permittivity": 4.88, "static_permittivity": 23.6, "mean_longitudinal_optical_phonon_meV": 83}, "masses_of_one_band_and_valley_in_HSE06": {"electron": {"density_of_states": 1.8, "harmonic_mean": 1.8}, "hole": {"density_of_states": 2.5, "harmonic_mean": 1.7}}}, "notes_on_the_results": {"notes_with_values_in_HSE06_unless_they_name_another_method": ["This N_O–Sc_Hf(0) lies 0.55 eV above the lowest that was found at that charge, and so is metastable. The level between the two charges' lowest states is at 2.07 eV from the valence band's edge."]}, "run_times": ["HSE06 relaxation and search for lower electronic states in our DFT code, 4 runs (144 atoms): 29 to 47 s each on one H100.", "HSE06 in our DFT code: both charges' relaxations, the points of both curves, and the searches for lower electronic states (144 atoms): 220 s on one H100.", "HSE06 relaxation of the perfect supercell, and band edges in the primitive cell, in our DFT code (144 atoms): 24 s on one H200.", "HSE06 electron–phonon couplings with the band edges in our DFT code (144 atoms): 139 s on one H100.", "DD-r²SCAN in our DFT code: both charges' relaxations, the points of both curves, and the searches for lower electronic states (144 atoms): 304 s on one H100.", "DD-r²SCAN relaxation of the perfect supercell, and band edges in the primitive cell, in our DFT code (144 atoms): 24 s on one H200.", "HISS in our DFT code: both charges' relaxations, the points of both curves, and the searches for lower electronic states (144 atoms): 389 s on one H100.", "HISS relaxation of the perfect supercell, and band edges in the primitive cell, in our DFT code (144 atoms): 34 s on one H200.", "r²SCAN in our DFT code: both charges' relaxations, the points of both curves, and the searches for lower electronic states (144 atoms): 1,009 s on 32 vCPUs (Intel Xeon 6975P-C).", "r²SCAN relaxation of the perfect supercell, and band edges in the primitive cell, in our DFT code (144 atoms): 17 s on 32 vCPUs (AMD EPYC)."]}